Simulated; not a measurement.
{"formula": "Zr2Ni6Rh", "space_group": "C2/m", "property": "orbital make-up of the electronic states", "method": {"name": "r²SCAN, with Löwdin's projections of the states", "program": "our DFT code", "known_error": "In our tests on 61 crystals, our DFT code and VASP agreed within 0.05 eV on a centre and 1 point on a share nine times in ten, but another choice of orbitals often changes a share by 10 to 60% of itself, and typically moves a centre by 0.1 eV, or by 0.3 for an early metal's d and 0.7 for a metal's p."}, "notes": ["Our DFT code projects the states on free atoms' orbitals, made orthogonal by Löwdin's method, and our own script averages over energy, so counts and shares are approximate.", "A shell's centre is the mean energy of the middle 80% of its filled states, over all its element's atoms, and its marks are the means around their 10% and 90% points. Its count includes its share of the bonds, so a formally empty shell has one too.", "Energies are from the Fermi level, and states are counted down to −12 eV, or −17 for Zr 4d. A shell may have gaps between its marks, so its centre is a mean and needn't be a level. Weight in a distant band can pull a mark far out, and the centre too.", "Densities of states are of both spins, and are converged to about 5%, except beside narrow peaks and in dips. Those at the Fermi level are averaged over about 0.1 eV, so beside a steep edge they take in its tail.", "The rest of the states lies in shells that aren't named, such as most elements' outer s, or in no orbital, as between the atoms. Most metals' empty p shells aren't projected on, so their neighbours' counts and shares take in part of that weight."], "caution": "The crystal's structure or ground state is in some doubt; see the notes after the results.", "values": {"filled_shells": {"Zr 4d": {"electrons_per_atom": 3.1, "centre_eV": -2.69, "lower_mark_eV": -4.9, "upper_mark_eV": -0.6}, "Ni 3d": {"electrons_per_atom": 8.8, "centre_eV": -1.93, "lower_mark_eV": -3.7, "upper_mark_eV": -0.6}, "Rh 4d": {"electrons_per_atom": 8.4, "centre_eV": -3.33, "lower_mark_eV": -5.0, "upper_mark_eV": -0.7}}, "states_at_the_fermi_level_per_eV_per_atom": 0.91, "mean_states_per_eV_per_atom_in_ranges_from_the_fermi_level": {"−1.5 to 0 eV": 1.93, "−0.3 to 0 eV": 1.06, "0 to 0.3 eV": 0.75, "0 to 1.5 eV": 0.6}, "shares_at_the_fermi_level_percent": {"Ni 3d": 63, "Zr 4d": 16, "Rh 4d": 10, "the rest": 11}, "states_at_the_fermi_level_per_eV_per_atom_of_its_element": {"Zr 4d": 0.65, "Ni 3d": 0.86, "Rh 4d": 0.81}}, "structure": {"cell": {"a": 4.635, "b": 8.471, "c": 6.297, "beta": 106.37}, "sites": [["Zr", "4i", 0.3872, 0, 0.7241], ["Ni", "4e", 0.25, 0.25, 0], ["Ni", "8j", 0.1298, 0.1699, 0.3465], ["Rh", "2a", 0, 0, 0]], "relaxed_in": "r²SCAN", "starting_structure": "a calculated one, made by putting other elements into a structure from the Materials Project or the Crystallography Open Database and relaxing it with the learned potential PET-OMat"}, "ground_state": {"method": "r²SCAN", "program": "our DFT code", "energy_above_hull_meV_per_atom": 39, "magnetic_order": "ferromagnetic", "kind_of_order_is_decided_in_this_method": false}, "notes_on_the_results": {"notes": ["Within 1.5 eV of the Fermi level the density of states, per eV and atom and averaged over about 0.1 eV, is highest (2.81) at −0.95 eV. Within 1.5 eV of the Fermi level it is lowest (0.49) at +1.05 eV.", "The remaining notes are on the crystal's structure and ground state.", "The magnetic order is undecided, since the lowest states are too close to rank with confidence. DFT often gives a metal weak moments that the real one lacks, so this one's may not be real."]}, "run_times": {"this_property": ["Our DFT code, r²SCAN single point with density of states (9 atoms, 486 k-points, 3,179-point k-mesh for the density of states, spin-polarised): 2.1 min on 16 vCPUs (AMD EPYC)."]}}